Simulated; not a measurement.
{"formula": "TlYGeS4", "space_group": "P2_1/m", "property": "orbital make-up of the electronic states", "method": {"name": "r²SCAN+rVV10, with Löwdin's projections of the states", "program": "our DFT code", "known_error": "In our tests on 61 crystals, our DFT code and VASP agreed within 0.05 eV on a centre and 1 point on a share nine times in ten, but another choice of orbitals often changes a share by 10 to 60% of itself, and typically moves a centre by 0.1 eV, or by 0.3 for an early metal's d and 0.7 for a metal's p."}, "notes": ["Our DFT code projects the states on free atoms' orbitals, made orthogonal by Löwdin's method, and our own script averages over energy, so counts and shares are approximate.", "A shell's centre is the mean energy of the middle 80% of its filled states, over all its element's atoms, and its marks are the means around their 10% and 90% points. Its count includes its share of the bonds, so a formally empty shell has one too.", "Energies are from the valence-band top, and states are counted down to −17 eV. A shell may have gaps between its marks, so its centre is a mean and needn't be a level. Weight in a distant band can pull a mark far out, and the centre too.", "The shares of the highest filled and the lowest empty state are means over any states that are degenerate with them. Those within 0.3 eV can differ, since a flatter band nearby can outweigh that state.", "The rest of the states lies in shells that aren't named, such as most elements' outer s, or in no orbital, as between the atoms. Most metals' empty p shells aren't projected on, so their neighbours' counts and shares take in part of that weight.", "The d shell of Y is wide enough to take in part of the neighbours' states, so its weight in the filled states can be too high.", "These states are calculated without spin–orbit coupling, which would split Tl 6p.", "The remaining notes are on the crystal's structure and ground state.", "The gap in r²SCAN+rVV10 is typically 20 to 30% too narrow, by our tests."], "structure": {"cell": {"a": 6.428, "b": 6.575, "c": 8.563, "beta": 108.09}, "sites": [["Tl", "2e", 0.2451, 0.25, 0.4361], ["Y", "2e", 0.2696, 0.25, 0.945], ["Ge", "2e", 0.7217, 0.25, 0.8211], ["S", "2e", 0.921, 0.25, 0.6562], ["S", "2e", 0.9329, 0.25, 0.0797], ["S", "4f", 0.4909, 0.5081, 0.7865]], "relaxed_in": "r²SCAN+rVV10", "starting_structure": "a calculated one from the Alexandria database"}, "values": {"filled_shells": {"Tl 6s": {"electrons_per_atom": 1.9, "centre_eV": -3.83, "lower_mark_eV": -5.4, "upper_mark_eV": -0.9}, "Tl 6p": {"electrons_per_atom": 0.8, "centre_eV": null, "lower_mark_eV": null, "upper_mark_eV": -1.1}, "Y 4d": {"electrons_per_atom": 1.7, "centre_eV": null, "lower_mark_eV": null, "upper_mark_eV": -0.9}, "Ge 4s": {"electrons_per_atom": 1.1, "centre_eV": -10.03, "lower_mark_eV": -14.0, "upper_mark_eV": -6.3}, "Ge 4p": {"electrons_per_atom": 2.2, "centre_eV": null, "lower_mark_eV": null, "upper_mark_eV": -2.6}, "S 3p": {"electrons_per_atom": 4.6, "centre_eV": -2.06, "lower_mark_eV": -4.9, "upper_mark_eV": -0.6}}, "shares_within_0.3_eV_of_the_valence_band_top_percent": {"S 3p": 90, "Tl 6s": 5, "Y 4d": 1, "Tl 6p": 1, "the rest": 2}, "shares_within_0.3_eV_of_the_conduction_band_bottom_percent": {"Y 4d": 28, "Ge 4s": 24, "S 3p": 21, "Tl 6p": 17, "Ge 4p": 1, "the rest": 9}, "shares_of_the_highest_filled_state_percent": {"S 3p": 97, "Y 4d": 1, "the rest": 1}, "shares_of_the_lowest_empty_state_percent": {"Ge 4s": 29, "Y 4d": 27, "S 3p": 19, "Tl 6p": 15, "Ge 4p": 1, "the rest": 9}}, "ground_state": {"method": "r²SCAN+rVV10", "program": "our DFT code", "energy_above_hull_meV_per_atom": 1, "magnetic_order": "none"}, "notes_on_the_results": {"notes": ["Part of Tl 6p lies far down, among the s bands, which pull its lower mark down to −12.8 eV, and can pull its centre too, which comes out at −4.46 eV, so neither is given as a value.", "Part of Y 4d lies far down, among the s bands, which pull its lower mark down to −11.9 eV, and can pull its centre too, which comes out at −3.34 eV, so neither is given as a value.", "Part of Ge 4p lies far down, among the s bands, which pull its lower mark down to −12.2 eV, and can pull its centre too, which comes out at −6.38 eV, so neither is given as a value."]}, "run_times": {"this_property": ["Our DFT code, r²SCAN+rVV10 single point with density of states (14 atoms, 48 k-points, 567-point k-mesh for the density of states): 31 s on 16 vCPUs (Intel Xeon)."]}}